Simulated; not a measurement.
{"formula": "BaMgMo2O8", "space_group": "P-3m1", "property": "relaxed structure and formation energy", "method": {"name": "r²SCAN", "program": "dft", "known_error": "On oxides and halides in our tests, it missed measured formation enthalpies by 0.07 eV per atom and volumes by 1% on average. Its competing phases and elements may have used any of our builds. Put on one zero, their energies agreed within 0.13 meV per atom in nine of ten, but about one magnetic run in fifty ended in another state."}, "notes": ["The hull is built from a list of measured and predicted phases of these elements, in the same method. Most of those were relaxed by a learned potential and then loosely by DFT, which in a few left the potential's cell as it was.", "In our tests the cohesive energies of 22 transition metals missed by 0.4 eV per atom on average, and a compound carries its elements' errors in proportion.", "A label such as O1 counts that element's sites, in the structure's order.", "The formation energy is relative to bcc Ba, hcp Mg, bcc Mo and O₂ molecules.", "Our list of phases has no other structure of this formula, so none was compared.", "In a wide-gap oxide of Ti, V, Nb, Ta, Mo or W, the gap in r²SCAN is typically 0 to 15% below the measured edge of absorption, by our tests."], "caution": "Some of these results are doubtful; see the notes after them.", "values": {"formation_energy_eV_per_atom": -2.608, "energy_above_hull_meV_per_atom": 19, "cohesive_energy_eV_per_atom": 5.75, "band_gap_eV": 4.62, "gap_is_direct": false, "least_direct_gap_eV": 4.66, "density_g_per_cm3": 3.96, "volume_Å3_per_atom": 16.83, "magnetic_order": "none", "dimensions_of_bonding": 3, "is_polar": false, "nearest_neighbours_Å": {"Mo–O": 1.75, "Mg–O": 2.06, "Ba–O": 2.79}, "neighbours": {"Ba": "12 O (6 at 2.79 and 6 at 3.30 Å)", "Mg": "6 O at 2.06 Å [MgO₆ octahedron, angles 85 to 95°]", "Mo": "4 O (1 at 1.75 and 3 at 1.77 Å) [MoO₄ tetrahedron]", "O1": "1 Mo at 1.75 Å and 3 Ba at 3.30 Å", "O2": "1 Mo at 1.77 Å, 1 Mg at 2.06 Å and 1 Ba at 2.79 Å"}, "shortest_distances_of_other_pairs_Å": {"Ba–Mg": 3.57, "Ba–Mo": 3.74, "Mg–Mo": 3.76}, "lowest_mixture_of_other_formulas": [{"formula": "BaMoO4", "space_group": "I4_1/a", "share_of_atoms": 0.5, "formation_energy_eV_per_atom": -2.761, "structure_is_from": "the Materials Project"}, {"formula": "MgMoO4", "space_group": "C2/m", "share_of_atoms": 0.5, "formation_energy_eV_per_atom": -2.492, "structure_is_from": "the Materials Project"}], "energy_above_that_mixture_meV_per_atom": 19}, "structure": {"cell": {"a": 5.715, "c": 7.141}, "sites": [["Ba", "1a", 0, 0, 0], ["Mg", "1b", 0, 0, 0.5], ["Mo", "2d", "1/3", "2/3", 0.247], ["O", "2d", "1/3", "2/3", 0.0018], ["O", "6i", 0.1626, 0.8374, 0.3199]], "relaxed_in": "r²SCAN", "before_relaxation": {"source": "a calculated one from the Alexandria database", "space_group": "P-3m1", "cell": {"a": 5.804, "c": 7.263}, "sites": [["Ba", "1a", 0, 0, 0], ["Mg", "1b", 0, 0, 0.5], ["Mo", "2d", "1/3", "2/3", 0.2483], ["O", "2d", "1/3", "2/3", 0.0036], ["O", "6i", 0.1619, 0.8381, 0.32]]}}, "notes_on_the_results": {"notes": ["A learned potential took the relaxation's first steps, and DFT finished it. Its relaxation looked for no distortion of lower symmetry, except any that an order of spins or orbitals brings. A separate calculation of its harmonic phonons, in the same method, gave an imaginary mode. That may mean that the crystal would distort at 0 K. These values are for the structure as given.", "Through its 12 O, Ba shares faces with 2 Mg, and edges with 6 Ba and 6 Mo. Through its 6 O, Mg shares faces with 2 Ba, and corners with 6 Mo. Through its 4 O, Mo shares edges with 3 Ba, and corners with 3 Mg.", "No moments survive from a start with parallel spins.", "The band gap is indirect, from Γ to a point near k = (0, 0.38, 0.31). The least direct gap lies at Γ. Here k is in the reciprocal axes of the conventional cell."]}, "run_times": {"relaxation_and_ground_state": ["The learned potential PET-MAD, first guess at the structure, which DFT may not use (12 atoms): 12 s on 4 vCPUs (AMD EPYC).", "r²SCAN single point, 2 runs (12 atoms): 13 s (243 k-points) and 14 s (4×4×4 k-mesh, spin-polarised) on 4 vCPUs (AMD EPYC).", "r²SCAN relaxation (12 atoms, 4×4×4 k-mesh, 5 steps): 13 s on 4 vCPUs (AMD EPYC).", "r²SCAN single point with band energies, 2 runs (12 atoms, 4×4×4 k-mesh): 8 s (bands at 20 k-points) and 12 s (bands at 39 k-points) on 4 vCPUs (AMD EPYC).", "Together these used 4.8 vCPU-minutes."]}}